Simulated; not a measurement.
{"formula": "ZrSe2", "space_group": "P-3m1", "property": "the electronic and static permittivities, Born charges and optical vibrations at Γ", "method": {"name": "the dielectric response, starting from the crystal as relaxed in B3LYP", "program": "our DFT code", "run_in": "B3LYP", "by_quantity": ["birefringence: B3LYP, of the electrons alone, at long wavelengths; in size", "refractive index: B3LYP, of the electrons alone, at long wavelengths"], "in_general": "Perturbation theory gives the electronic permittivity and, except in most magnets, the Born charges. Where it can't take the ground state's functional, another stands in. Harmonic vibrations give the ions' part. Against measurements, r²SCAN's electronic permittivity was typically 5% off (HSE06's 2%), at worst 31% high or 66% low, and the top frequency 3%. Across 120 crystals, r²SCAN's static permittivity was typically 4% off below 20, and 21% above. Our DFT code gives the electrons' response and force constants. A repeat uses VASP. Our own scripts take slopes where runs give only forces or Berry phases, impose symmetry and sum rules, find the modes, and apply Gonze and Lee's formulas.", "caveats": ["Those differ slightly, which adds to the error of any difference between the runs, and can by itself fail a check."]}, "caution": "Some of these results are doubtful; see the notes after them.", "structure": {"cell": {"a": 3.872, "c": 10.478}, "sites": [["Zr", "1a", 0, 0, 0], ["Se", "2d", "1/3", "2/3", 0.148]], "relaxed_in": "B3LYP", "starting_structure": "a calculated one from the Materials Project"}, "values": {"electronic_permittivity": 5.11, "static_permittivity": 28.8, "refractive_index": 2.26, "birefringence": 1.194, "lowest_optical_vibration_at_Γ_in_cm⁻¹": 94, "highest_vibration_at_Γ_without_the_longitudinal_shift_in_cm⁻¹": 251, "highest_vibration_at_Γ_with_the_longitudinal_shift_in_cm⁻¹": 255}, "notes_on_the_results": {"notes": ["Our DFT code calculated the response to a field and the vibrations at Γ by perturbation theory in B3LYP, for the relaxed crystal. The field's k-mesh was a little too coarse. So the response is corrected by two thirds of the change that r²SCAN shows from that mesh to a converged one, since HSE06's electronic permittivity changed by about that share in our tests. Uncorrected, its mean is 5.04.", "Electronic permittivity ε∞, with the ions held: 6.69 in the plane of a and b and 1.94 along c, with a mean of 5.11. Well below the gap and above the vibrations, the mean gives a refractive index of 2.260, and the birefringence is 1.194, with the lower index for a field along c.", "Born charges in e, as means over directions: Zr +4.97 (principal values +0.74, +7.08 and +7.08), Se −2.48 (principal values −3.54, −3.54 and −0.37).", "Static permittivity, with the ions free and the cell held: 42.1 in the plane of a and b and 1.99 along c, with a mean of 28.8. Of the 23.6 that the ions add to the mean, 23.6 comes from the vibration at 94 cm⁻¹ (kinetic energy 63% Zr and 37% Se). The polar vibrations' mean frequency, weighted by what each adds and taken over inverse squares, is 94 cm⁻¹.", "Optical vibrations at Γ, without the longitudinal shift, in cm⁻¹: 94* (×2), 142 (×2), 185, 251*. Those marked * are infrared-active. The lowest one's kinetic energy is 63% Zr and 37% Se, and the highest one's 63% Zr and 37% Se. With the field that a long polar wave brings, the highest frequency in any direction is 255 cm⁻¹."], "on_the_method": {"caveats": ["Our DFT code calculated the response to a field and the vibrations at Γ by perturbation theory in B3LYP, for the relaxed crystal. The field's k-mesh was a little too coarse. So the response is corrected by two thirds of the change that r²SCAN shows from that mesh to a converged one, since HSE06's electronic permittivity changed by about that share in our tests.", "Its layers, chains or molecules are all but unbound in this functional, so its volume probably depends on where the relaxation stopped."]}}, "run_times": {"this_calculation": ["Our DFT code, B3LYP DFPT Γ-point phonons with their ground state (3 atoms, 192 k-points): 2.4 min on 32 vCPUs (AMD EPYC).", "Our DFT code, B3LYP single point (3 atoms, 72 k-points): 14 s on 16 vCPUs (Intel Xeon).", "Our DFT code, B3LYP DFPT permittivity and Born charges with their ground state (3 atoms, 72 k-points): 1.8 min on 16 vCPUs (Intel Xeon).", "Our DFT code, B3LYP DFPT permittivity and Born charges with their ground state (3 atoms, 243 k-points): 2.1 min on 32 vCPUs (AMD EPYC).", "Our DFT code, r²SCAN DFPT permittivity and Born charges with their ground state, 2 runs (3 atoms): 42 s (72 k-points) and 87 s (243 k-points) on 4 vCPUs (Intel Xeon).", "Our DFT code, r²SCAN DFPT permittivity and Born charges with their ground state (3 atoms, 192 k-points, 300-point k-mesh for the density and further k-points of its own for the field's response): 37 s on 4 vCPUs (Intel Xeon).", "Together these used 3.1 vCPU-hours."]}}